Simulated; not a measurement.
{"film": "amorphous SiO₂", "guest": "Mn", "charge": "0", "method": "Plane-wave PAW DFT in our DFT code, at Γ, in fixed periodic cells with one added atom of the guest. Many starts were proposed by a learned potential, and r²SCAN found every structure here, with a cutoff of 330 eV, coarse grids and a held total spin. Energies are single points at those structures, with a free spin and the program's search for lower electronic states, in r²SCAN, r²SCAN+rVV10 and PBEsol at 570 eV, and in HSE06 and DD-PBE0 at 510 eV. (The cutoffs are smooth, and the program's warnings quote their upper ends, 10% higher.) Another method may prefer another site, spin or path than r²SCAN's. DD-PBE0 is PBE0 with 1/ε∞ of exact exchange, here 0.47. A full shell with a wide gap was tested for a magnetic state only in r²SCAN. There is no spin–orbit coupling, and no thermal or zero-point term. A cell's highest filled and lowest empty Kohn–Sham levels are given where they lie at the guest, shifted for its images, which can put them outside the gap.", "cells": "The film is modelled by 6 periodic cells, with no surface, which were chosen from 12 for a low energy, a wide gap and few dangling bonds. First the learned potential PET-MAD-S 1.6 quenched them from the melt at a median rate of about 80 K/ps, with springs to keep hot anions from pairing. r²SCAN, in an earlier build of our DFT code, then aged each by keeping whichever of over 100 local disturbances lowered it, and r²SCAN+rVV10 relaxed it to zero stress. This record uses 4 of them.", "check_against_measurements": "This film and charge haven't been checked. In the method's main check, which it missed, singly charged ions' barriers in SiO₂ and As₂Se₃ were about a quarter too low. Six looser comparisons were from 56% too low to 31% too high, and four disputed or doubtful measurements were missed by factors of 2 to 9.", "known_errors": "Cells' barriers scatter by a median 21% of their mean. A missed chain leaves a barrier too high, and a missed site too low. Searched twice as hard from another seed, 11 barriers under 2.8 eV moved by a mean of 7% (37% at worst). Higher ones are usually too high: 11 moved by a mean of 12% (39% at worst), mostly downwards. The RPA, at r²SCAN's structures, differed from 113 full shells' barriers by a mean of 4%, and VASP's r²SCAN from 14 barriers by 1%. In cells four times as large, 9 barriers at charge +1 moved by a mean of 1.4%, and 3 other saddles weren't found again. Real films have rarer and deeper traps, and other defects, than a few small cells do.", "film_alone": {"atoms_in_a_cell": {"O": 72, "Si": 36}, "density_g_per_cm3": 2.24, "r²SCAN_permittivity_at_Γ_as_a_median_of_three_cells": {"static": 3.82, "optical": 2.14}, "gap_at_Γ_eV": {"r²SCAN": 6.39, "r²SCAN+rVV10": 6.27, "PBEsol": 5.66, "HSE06": 7.5, "DD-PBE0": 10.58}}, "definitions": "A cell's barrier is the highest top on the lowest chain of hops found that takes the guest from its lowest site to a site at least 10 Å away, and counts from the lowest site. The search, in r²SCAN, pulled the guest from the low sites in many directions, ran elastic bands between some of them, converged the saddles that mattered, and relaxed to both sides of each. The other methods were run only at the first site and r²SCAN's one or two highest tops, so they can miss their own highest. It's that atom's own barrier, with no field and no other defect. The charge is the whole cell's, and the barrier has no correction for its images. The film's strain energy is that of its atoms as they stand, with the guest taken away, over the untouched film. Its lasting change compares the last site with the first, each emptied and relaxed. Two of the film's atoms count as bonded up to 0.33 Å over their covalent radii's sum, unless both are Si, Ge, B or P and they share two or more N, O or C neighbours. A bond is listed as broken or made only if their distance also changes by over 0.5 Å, and a metal's contacts with metals, Si or Ge aren't listed.", "this_charge's_mean_energy_over_the_stablest_at_mid-gap_eV": {"r²SCAN": 0.37, "HSE06": 0.9}, "mean_barrier_eV": {"r²SCAN+rVV10": 1.91, "PBEsol": 1.84, "HSE06": 2.07, "DD-PBE0": 2.21}, "methods_spread_percent_of_r²SCAN's": 19, "methods_agree_on_the_cells'_order": false, "rates": {"about": "log₁₀ of the rate a second of such a move, from each method's mean barrier, with an assumed prefactor of 10¹³ a second, no field, and the film and the charge unchanged. An error of 0.2 eV is 1.5 powers of ten at 400 °C.", "100 °C": {"r²SCAN": -13.3, "r²SCAN+rVV10": -12.8, "PBEsol": -11.9, "HSE06": -15.0, "DD-PBE0": -16.8, "r²SCAN's_slowest_and_fastest_cells": [-17.5, -6.5]}, "400 °C": {"r²SCAN": -1.6, "r²SCAN+rVV10": -1.3, "PBEsol": -0.8, "HSE06": -2.5, "DD-PBE0": -3.5, "r²SCAN's_slowest_and_fastest_cells": [-3.9, 2.2]}}, "by_cell": {"cell 1": {"search": "13 paths that a learned potential proposed, 248 pulls and 26 bands met 132 sites and 37 converged saddles, in 12,734 force calls, of which the last 4,326 gained little or nothing.", "barrier_eV": {"r²SCAN+rVV10": 2.16, "PBEsol": 2.02, "HSE06": 2.31, "DD-PBE0": 2.51}, "r²SCAN": {"lowest_site": {"film's_bonds_changed": {"broken": {"Si–O": 1}}, "neighbours_Å": "O 1.83, O 2.01, O 2.16, O 2.23", "guest's_Bader_charge_e": 1.5, "cell's_moment_μB": 5.0, "guest's_Hirshfeld_moment_μB": 4.55, "highest_filled_level": {"over_the_film's_valence_edge_eV": 2.79, "share_on_the_guest": 0.06}, "lowest_empty_level": {"over_the_film's_valence_edge_eV": 6.1, "share_on_the_guest": 0.82}, "film's_strain_energy_eV": 7.59, "atoms_within_3.6_Å_of_the_guest_xyz": "O -1.51 -0.46 -0.94; O 0.74 1.11 1.51; O 1.42 1.35 -0.89; O 1.12 -1.93 -0.13; Si 2.30 1.53 0.66; O 2.86 -0.08 0.64; Si 2.77 -1.49 -0.10; Si -3.08 -0.58 -0.81; O -1.73 -1.71 2.19; Si 0.43 1.29 3.10; O 0.92 0.46 -3.26; Si 1.71 1.64 -2.47; Si 0.61 -3.19 -1.10"}, "highest_top": {"distance_from_the_lowest_site_Å": 3.3, "film's_bonds_changed_since_then": {"made": {"Si–O": 1}}, "neighbours_Å": "O 1.98, Si 2.46, O 2.46, O 2.52", "guest's_Bader_charge_e": 1.06, "cell's_moment_μB": 5.0, "guest's_Hirshfeld_moment_μB": 4.63, "highest_filled_level": {"over_the_film's_valence_edge_eV": 3.84, "share_on_the_guest": 0.34}, "lowest_empty_level": {"over_the_film's_valence_edge_eV": 5.72, "share_on_the_guest": 0.33}, "film's_strain_energy_eV": 5.17, "atoms_within_3.6_Å_of_the_guest_xyz": "O -0.20 -1.89 -0.57; Si -2.05 -0.97 -0.95; O 1.16 1.22 -1.80; O -0.62 -0.73 2.33; O -2.50 -1.54 0.61; O -1.42 -0.87 -2.52; O -0.87 2.75 -0.99; Si 0.73 2.69 -1.26; O 1.93 -0.76 2.28; Si -2.24 -0.97 2.07; O 1.48 2.90 0.15; O 3.22 -0.52 0.07; Si 0.68 -0.75 3.31; Si 0.10 -3.35 -1.12"}, "hops": [{"top_eV": 1.91, "neighbours_at_the_top_Å": "O 1.89, O 2.08, O 2.10, O 2.12, O 2.35", "next_site_eV": 0.42, "neighbours_there_Å": "O 1.87, O 2.08, O 2.14, O 2.46", "guest_moves_Å": 2.9, "film's_largest_move_Å": 2.9}, {"neighbours_at_the_top_Å": "O 1.98, Si 2.46, O 2.46, O 2.52", "next_site_eV": 1.08, "neighbours_there_Å": "none (the nearest is O at 2.82)", "guest_moves_Å": 4.6, "film's_largest_move_Å": 1.5, "lesser_sites_passed": 2}, {"top_eV": 1.41, "neighbours_at_the_top_Å": "O 2.31, Si 2.54, O 2.61", "next_site_eV": 1.13, "neighbours_there_Å": "O 2.38", "guest_moves_Å": 5.2, "film's_largest_move_Å": 0.2, "lesser_sites_passed": 2}, {"top_eV": 1.35, "neighbours_at_the_top_Å": "O 2.49, O 2.55", "next_site_eV": 0.85, "neighbours_there_Å": "none (the nearest is O at 2.74)", "guest_moves_Å": 5.6, "film's_largest_move_Å": 0.2, "lesser_sites_passed": 2}], "film's_bonds_changed_at_the_end": {"made": {"Si–O": 1}}, "lasting_change_in_the_film_eV": 0.0}}, "cell 2": {"search": "173 pulls and 21 bands met 69 sites and 8 converged saddles, in 5,118 force calls, of which the last 3,851 gained little or nothing.", "barrier_eV": {"r²SCAN": 1.92, "r²SCAN+rVV10": 1.86, "PBEsol": 1.63, "HSE06": 2.11, "DD-PBE0": 2.27}, "r²SCAN": {"lowest_site": {"film's_bonds_changed": {"broken": {"Si–O": 2}}, "neighbours_Å": "O 1.89, O 1.90, O 2.28, Si 2.53", "guest's_Bader_charge_e": 1.38, "cell's_moment_μB": 5.0, "guest's_Hirshfeld_moment_μB": 4.42, "highest_filled_level": {"over_the_film's_valence_edge_eV": 2.81, "share_on_the_guest": 0.52}, "lowest_empty_level": {"over_the_film's_valence_edge_eV": 4.99, "share_on_the_guest": 0.21}, "film's_strain_energy_eV": 8.92, "atoms_within_3.6_Å_of_the_guest_xyz": "O 0.82 -1.58 0.62; O -0.71 1.53 0.87; O -2.00 -0.88 -0.65; Si 1.00 0.40 -2.29; Si 1.84 -1.60 1.83; Si -2.05 2.25 0.44; Si -2.75 0.23 -1.65; O -2.55 1.69 -1.04; O 2.55 -0.10 2.00; Si -2.76 -2.22 -0.05"}, "highest_top": {"distance_from_the_lowest_site_Å": 3.0, "film's_bonds_changed_since_then": {"made": {"Si–O": 2}}, "neighbours_Å": "O 2.15, O 2.34, Si 2.44", "guest's_Bader_charge_e": 0.76, "cell's_moment_μB": 5.0, "guest's_Hirshfeld_moment_μB": 4.67, "highest_filled_level": {"over_the_film's_valence_edge_eV": 3.83, "share_on_the_guest": 0.44}, "lowest_empty_level": {"over_the_film's_valence_edge_eV": 5.97, "share_on_the_guest": 0.76}, "film's_strain_energy_eV": 2.8, "atoms_within_3.6_Å_of_the_guest_xyz": "O 0.49 1.91 0.86; O 0.16 -0.81 2.19; Si 1.02 -2.04 0.87; O -2.27 -0.62 1.27; O 2.14 1.42 -0.96; Si -1.30 -0.25 2.57; O 2.56 -1.54 0.48; O -1.98 -2.25 -0.87; Si 1.87 2.49 0.23; O 0.49 -3.12 -0.33; O -1.29 1.40 2.63; Si -0.58 -2.82 -1.51; O -0.17 -1.83 -2.72; Si -0.49 2.63 1.97; Si -2.62 -2.06 0.59; O -1.35 2.34 -2.12"}, "hops": [{"top_eV": 0.93, "neighbours_at_the_top_Å": "O 1.84, O 2.15, O 2.37, Si 2.42", "next_site_eV": 0.11, "neighbours_there_Å": "O 1.89, O 2.38, Si 2.48, O 2.60", "guest_moves_Å": 2.2, "film's_largest_move_Å": 1.2}, {"top_eV": 1.92, "neighbours_at_the_top_Å": "O 2.15, O 2.34, Si 2.44", "next_site_eV": 1.38, "neighbours_there_Å": "O 2.11, O 2.40", "guest_moves_Å": 3.8, "film's_largest_move_Å": 1.3, "lesser_sites_passed": 1}, {"top_eV": 1.58, "neighbours_at_the_top_Å": "O 2.15", "next_site_eV": 0.89, "neighbours_there_Å": "none (the nearest is O at 3.56)", "guest_moves_Å": 4.1, "film's_largest_move_Å": 0.3, "lesser_sites_passed": 1}, {"top_eV": 1.7, "neighbours_at_the_top_Å": "O 2.15, O 2.21, O 2.33, Si 2.46", "next_site_eV": 1.57, "neighbours_there_Å": "O 1.99, O 2.19, O 2.38, Si 2.45", "guest_moves_Å": 3.7, "film's_largest_move_Å": 1.1}], "film's_bonds_changed_at_the_end": {"broken": {"Si–O": 1}, "made": {"Si–O": 2}}, "lasting_change_in_the_film_eV": 0.0}}, "cell 3": {"search": "156 pulls and 14 bands met 59 sites and 8 converged saddles, in 4,672 force calls, of which the last 3,707 gained little or nothing.", "barrier_eV": {"r²SCAN": 1.44, "r²SCAN+rVV10": 1.4, "PBEsol": 1.38, "HSE06": 1.51, "DD-PBE0": 1.65}, "r²SCAN": {"lowest_site": {"film's_bonds_changed": {"broken": {"Si–O": 1}}, "neighbours_Å": "O 1.92, O 2.32, Si 2.47, O 2.58", "guest's_Bader_charge_e": 1.16, "cell's_moment_μB": 5.0, "guest's_Hirshfeld_moment_μB": 4.64, "highest_filled_level": {"over_the_film's_valence_edge_eV": 3.28, "share_on_the_guest": 0.45}, "lowest_empty_level": {"over_the_film's_valence_edge_eV": 5.61, "share_on_the_guest": 0.83}, "film's_strain_energy_eV": 5.72}, "highest_top": {"distance_from_the_lowest_site_Å": 9.6, "film's_bonds_changed_since_then": {"made": {"Si–O": 1}}, "neighbours_Å": "O 2.41, O 2.58", "guest's_Bader_charge_e": 0.44, "cell's_moment_μB": 5.0, "guest's_Hirshfeld_moment_μB": 4.9, "highest_filled_level": {"over_the_film's_valence_edge_eV": 4.9, "share_on_the_guest": 0.56}, "film's_strain_energy_eV": 0.48, "atoms_within_3.6_Å_of_the_guest_xyz": "O 2.00 0.14 -1.33; O 0.28 -2.30 1.12; O -2.64 0.38 1.00; O 0.19 1.61 -2.41; Si -0.85 -2.84 0.02; O -2.28 -2.10 0.14; Si 1.78 1.31 -2.44; Si 3.34 -0.25 -0.49; O 3.25 0.66 0.83; Si -3.36 -1.01 0.54; O 1.06 -1.02 3.28"}, "hops": [{"top_eV": 1.13, "neighbours_at_the_top_Å": "O 2.42", "next_site_eV": 0.84, "neighbours_there_Å": "none (the nearest is O at 3.00)", "guest_moves_Å": 3.3, "film's_largest_move_Å": 1.3}, {"top_eV": 1.12, "neighbours_at_the_top_Å": "O 2.17", "next_site_eV": 0.49, "neighbours_there_Å": "O 1.91, O 2.42, Si 2.46", "guest_moves_Å": 4.2, "film's_largest_move_Å": 1.2}, {"top_eV": 1.44, "neighbours_at_the_top_Å": "O 2.41, O 2.58", "next_site_eV": 1.1, "neighbours_there_Å": "none (the nearest is O at 2.90)", "guest_moves_Å": 4.3, "film's_largest_move_Å": 1.2, "lesser_sites_passed": 1}], "film's_bonds_changed_at_the_end": {"made": {"Si–O": 1}}, "lasting_change_in_the_film_eV": 0.0}}, "cell 4": {"search": "150 pulls and 20 bands met 72 sites and 10 converged saddles, in 6,522 force calls, of which the last 4,102 gained little or nothing.", "barrier_eV": {"r²SCAN+rVV10": 2.21, "PBEsol": 2.31, "HSE06": 2.36, "DD-PBE0": 2.41}, "r²SCAN": {"lowest_site": {"film's_bonds_changed": {"broken": {"Si–O": 1}}, "neighbours_Å": "O 1.87, O 2.24, Si 2.49", "guest's_Bader_charge_e": 1.16, "cell's_moment_μB": 5.0, "guest's_Hirshfeld_moment_μB": 4.61, "highest_filled_level": {"over_the_film's_valence_edge_eV": 2.94, "share_on_the_guest": 0.42}, "lowest_empty_level": {"over_the_film's_valence_edge_eV": 5.54, "share_on_the_guest": 0.82}, "film's_strain_energy_eV": 5.95, "atoms_within_3.6_Å_of_the_guest_xyz": "O -1.83 0.38 0.15; O 1.25 -0.61 1.75; Si 1.22 1.00 -1.93; Si -2.34 1.77 -0.40; O -0.65 -2.14 1.96; O -1.12 2.87 -0.65; Si 2.82 -0.18 1.49; O 0.56 2.90 1.31; O 2.41 -0.14 -2.22; Si 0.46 -1.46 2.91; O 2.70 1.42 1.37; O 3.25 -0.97 0.17; Si 2.94 -1.41 -1.37; O 0.36 1.10 -3.37; O 2.00 2.46 -1.71"}, "highest_top": {"distance_from_the_lowest_site_Å": 2.1, "film's_bonds_changed_since_then": "none", "neighbours_Å": "O 2.02", "guest's_Bader_charge_e": 0.71, "cell's_moment_μB": 5.0, "guest's_Hirshfeld_moment_μB": 5.35, "lowest_empty_level": {"over_the_film's_valence_edge_eV": 5.43, "share_on_the_guest": 0.62}, "film's_strain_energy_eV": 2.19, "atoms_within_3.6_Å_of_the_guest_xyz": "O 0.92 1.78 -0.24; Si -0.08 3.06 -0.15; O 1.15 -2.80 0.71; O 0.90 -1.12 2.76; Si 0.66 -2.61 2.23; O -1.13 3.09 -1.37"}, "hops": [{"neighbours_at_the_top_Å": "O 2.02", "next_site_eV": 0.08, "neighbours_there_Å": "O 1.88, O 2.44, Si 2.48, O 2.50", "guest_moves_Å": 0.9, "film's_largest_move_Å": 2.5, "lesser_sites_passed": 1}, {"top_eV": 1.13, "neighbours_at_the_top_Å": "O 2.45", "next_site_eV": 0.8, "neighbours_there_Å": "none (the nearest is O at 3.66)", "guest_moves_Å": 3.5, "film's_largest_move_Å": 1.1}, {"top_eV": 1.47, "neighbours_at_the_top_Å": "O 2.48, O 2.65", "next_site_eV": 1.16, "neighbours_there_Å": "O 2.43", "guest_moves_Å": 9.1, "film's_largest_move_Å": 0.1, "lesser_sites_passed": 2}], "film's_bonds_changed_at_the_end": {"made": {"Si–O": 1}}, "lasting_change_in_the_film_eV": 0.0}}}, "doubts": ["Some of these results are doubtful; see the notes after them."], "notes_on_the_results": {"doubts": ["At the highest top in cell 4, in DD-PBE0, an electron lies in the film, away from the guest."]}, "run_times": ["further relaxations at one charge, in r²SCAN at the searches' cutoff, in our DFT code, 4 runs (109 atoms): 104 to 129 s each on one H200.", "a stretch of the search for hops, in r²SCAN at the searches' cutoff, in our DFT code, 5 runs (109 atoms): 925 to 1,503 s each on one H200.", "searches for saddles and their ends with a learned potential, and not DFT, 2 runs (109 atoms): 546 to 641 s each on one shared H100.", "saddles from proposed paths, in r²SCAN at the searches' cutoff, in our DFT code (109 atoms): 406 s on one H200.", "bands that could complete a lower chain, in r²SCAN at the searches' cutoff, in our DFT code, 2 runs (109 atoms): 78 to 100 s each on one H100.", "single points in r²SCAN, with the search for lower states, in our DFT code, 10 runs (108 to 109 atoms): 119 to 485 s each on 8 vCPUs (AMD EPYC).", "single points in r²SCAN, then r²SCAN+rVV10, then PBEsol, with the search for lower states, in our DFT code, 8 runs (109 atoms): 107 to 194 s each on 8 vCPUs (AMD EPYC).", "single points in HSE06, then DD-PBE0, with the search for lower states, in our DFT code, 8 runs (109 atoms): 32 to 38 s each on one H200.", "relaxations of the film with the guest taken out, in r²SCAN at the searches' cutoff, in our DFT code, 4 runs (108 atoms): 127 to 234 s each on 4 vCPUs (AMD EPYC)."]}